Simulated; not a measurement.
{"formula": "Zn2P2S7", "space_group": "C2", "property": "lattice thermal conductivity", "of": {"temperature_K": 300}, "method": {"name": "the phonons' Boltzmann equation with three-phonon, four-phonon and isotope scattering, and wave-like tunnelling between branches, on forces from r²SCAN", "program": "The DFT code, phono3py 4.13 and FourPhonon 1.3, with our own scripts for the force constants", "known_error": "In our test of r²SCAN near 300 K on 44 crystals that are bonded in three dimensions, it lay typically 13% above single crystals' measured values and 50% above polycrystals', and one in ten was off by a factor of 2."}, "notes": ["The crystal is taken as perfectly ordered, and any mixing of its elements on one kind of site, as in a solid solution, would usually lower the conductivity, and greatly if their masses differ widely.", "The conductivity is a mean over directions, for the perfect lattice as it is at 0 K, whether or not that survives to this temperature.", "The force constants were fitted to the forces in 142 randomly displaced supercells, with Born charges found by perturbation theory with r²SCAN.", "The strongest bonds set the cubic forces' share, which says little of a loosely held atom.", "The carriers' medians are weighted by the heat that each mode carries, and that of the free path needn't be the product of the other two. These medians follow whichever modes still carry the heat, so more scattering can raise them.", "Branches are counted from the lowest at each wavevector.", "The phonons' mesh has 770 wavevectors, and a listed mode's share of the heat is that of all its equivalent wavevectors together. The modes nearest Γ also stand for the longer waves that the mesh misses, so their shares, and those of the lowest frequencies, depend on the mesh.", "Tunnelling between branches is in the conductivity, and is left out of the shares of the heat and of the medians.", "An element's sites are numbered in the order in which the structure lists them.", "Wavevectors q are in the reciprocal axes of the conventional cell.", "The remaining notes are on the crystal's structure and ground state.", "The gap in r²SCAN is typically 20 to 30% too narrow, by our tests."], "structure": {"cell": {"a": 10.647, "b": 5.617, "c": 8.294, "beta": 105.78}, "sites": [["Zn", "4c", 0.2048, 0, 0.6484], ["P", "4c", 0.0771, 0.9723, 0.2096], ["S", "2a", 0, 0.204, 0], ["S", "4c", 0.0525, 0.7617, 0.7252], ["S", "4c", 0.1356, 0.2301, 0.3968], ["S", "4c", 0.2201, 0.789, 0.1506]], "relaxed_in": "r²SCAN", "starting_structure": "a calculated one from the Open Quantum Materials Database"}, "values": {"conductivity_W_per_m_K": 4.9, "conductivity_by_axis_W_per_m_K": {"a": 5.7, "b": 3.9, "c": 4.8}, "principal_conductivities_W_per_m_K": [3.9, 4.6, 6.3], "isotopically_pure_conductivity_W_per_m_K": 5.0, "conductivity_in_100_nm_grains_W_per_m_K": 2.5, "conductivity_by_axis_within_one_100_nm_grain_W_per_m_K": {"a": 3.0, "b": 2.0, "c": 2.4}, "frequency_below_which_heat_is_carried_in_100_nm_grains_cm-1": {"50%": 49, "90%": 78}, "percent_of_heat_by_the_lowest_three_branches_in_100_nm_grains": 87, "lattice_thermal_diffusivity_mm2_per_s": 3.0, "isochoric_heat_capacity_MJ_per_m3_K": 1.63, "heat_carriers": {"median_free_path_nm": 94, "median_speed_km_per_s": 2.7, "median_lifetime_ps": 31, "percent_of_heat_capacity_that_carries_half_the_heat": 0.58}, "frequency_below_which_heat_is_carried_cm-1": {"50%": 39, "90%": 66}, "percent_of_heat_by_frequency_cm-1": {"0 to 20": 12, "20 to 30": 22, "30 to 40": 20, "40 to 50": 17, "50 to 60": 13, "60 to 70": 7, "70 to 80": 3, "over 80": 5}, "percent_of_heat_by_branch": {"1": 38, "2": 32, "3": 23, "4": 3, "5": 1, "6": 0, "7 to 33": 4}, "modes_that_carry_the_most_heat": [{"branch": 3, "at": "q = (0, 1/11, 1/7)", "equivalent_wavevectors": 4, "frequency_cm-1": 38, "speed_km_per_s": 5.0, "lifetime_ps": 39, "percent_of_heat": 2.8}, {"branch": 1, "at": "q = (0, 0, 1/7)", "equivalent_wavevectors": 2, "frequency_cm-1": 13, "speed_km_per_s": 2.9, "lifetime_ps": 200, "percent_of_heat": 2.7}, {"branch": 3, "at": "q = (0, 1/11, 0)", "equivalent_wavevectors": 2, "frequency_cm-1": 22, "speed_km_per_s": 4.0, "lifetime_ps": 92, "percent_of_heat": 2.2}, {"branch": 1, "at": "q = (0, 1/11, 1/7)", "equivalent_wavevectors": 4, "frequency_cm-1": 19, "speed_km_per_s": 3.3, "lifetime_ps": 73, "percent_of_heat": 2.2}, {"branch": 3, "at": "q = (1/5, 0, 0)", "equivalent_wavevectors": 2, "frequency_cm-1": 29, "speed_km_per_s": 4.6, "lifetime_ps": 53, "percent_of_heat": 2.1}, {"branch": 1, "at": "q = (1/5, 1/11, 0)", "equivalent_wavevectors": 4, "frequency_cm-1": 18, "speed_km_per_s": 2.4, "lifetime_ps": 120, "percent_of_heat": 2.1}, {"branch": 2, "at": "q = (1/5, 0, 0)", "equivalent_wavevectors": 2, "frequency_cm-1": 21, "speed_km_per_s": 3.5, "lifetime_ps": 85, "percent_of_heat": 2.0}, {"branch": 3, "at": "q = (1/5, 1/11, 0)", "equivalent_wavevectors": 4, "frequency_cm-1": 40, "speed_km_per_s": 4.4, "lifetime_ps": 32, "percent_of_heat": 1.9}], "heat_capacity_weighted_anharmonic_linewidth_percent_of_frequency": 1.9, "cubic_forces_at_classical_thermal_displacements_percent_of_harmonic": 16, "four_phonon_percent_of_heat_carrying_phonons_scattering": 10, "tunnelling_percent_of_conductivity": 2}, "ground_state": {"method": "r²SCAN", "program": "dft", "energy_above_hull_meV_per_atom": 9, "magnetic_order": "none"}, "notes_on_the_results": {"notes": ["The direction of the lowest principal value lies along b.", "The conductivity would be 12% higher without four-phonon scattering, and unchanged in the relaxation-time approximation.", "Our own correction for the longest sound waves, which phono3py's mesh samples poorly, gives 15% of the conductivity.", "The grains' walls are taken to scatter every phonon. The conductivity in grains includes 0.10 W/(m K) of tunnelling, which was calculated again with the walls' scattering added to the modes' widths. The values by axis within one grain include tunnelling.", "By the fitted force constants, the lowest optical mode at Γ is 62 cm⁻¹, moving the atoms mostly along a, with 46% of its kinetic energy on Zn, 44% on S (16% on S2 and 14% on S3) and 10% on P; and the lowest mode of the waves that double the cell, at q = (0, 0, 1/2), is 35 cm⁻¹, moving the atoms mostly along a, with 49% of its kinetic energy on S (18% on S3 and 17% on S2), 40% on Zn and 11% on P. Under 40 cm⁻¹ the fit can be off by tens of cm⁻¹, and can hide a weak instability. A mode can be low because its atoms are heavy, so these shares needn't show which atom is held most loosely.", "A separate calculation of its harmonic spectrum, by frozen waves, found no imaginary mode at its own wavevectors."]}, "run_times": {"this_property": ["Drawing of randomly displaced supercells: 1 s on 4 vCPUs (AMD EPYC).", "r²SCAN single point, 108 runs: from 5 s (44 atoms, 2×2×2 k-mesh) to 16 s (33 atoms, 3×3×3 k-mesh) on 16 vCPUs, summing to 16 min.", "r²SCAN single point, 38 runs: from 12 s to 19 s (both of those: 33 atoms, 2×2×2 k-mesh) on 4 vCPUs (AMD EPYC), summing to 9.7 min.", "r²SCAN DFPT permittivity and Born charges with their ground state (11 atoms, 72 k-points, further k-points of its own for the field's response): 11 s on 16 vCPUs (AMD EPYC).", "phono3py and FourPhonon, phonon Boltzmann transport with three-phonon scattering and randomly sampled four-phonon processes, after a fit of force constants to given forces (11 atoms, 770 three-phonon q-points): 6.8 min on 16 vCPUs (AMD EPYC).", "Together these used 6.7 vCPU-hours."]}}